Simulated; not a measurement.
{"series": "CH₃OH splitting across the bonds of organosilicate glass (SiCOH) with one methyl group to three Si", "what_changes": "the bond", "about": "These values are gathered from the members' own records, and the series may have further members that aren't given here. A pair of members is compared in the methods that have both. The methods disagree on it if two put it in opposite orders, each by more than any stated margin, and it's otherwise too close to tell if one is within that margin. Signs are counted likewise. A percentage is null where the mean size is within the margin. Agreement between methods doesn't show that they're right.", "quantities": [{"quantity": "the lowest top over the free gas, in eV", "methods_and_checks": ["Plane-wave PAW DFT in VASP 6.6.1, at Γ, in periodic amorphous cells with no surface, which a learned potential quenched or annealed and DFT relaxed. The learned potential PET-MAD searched the bonds, and r²SCAN+rVV10 repeated a few. The other methods are single points at its structures. A molecule H–Y splits across a bond M–X, to give M–Y and X–H. It reacts, with no second one to help it, and energies have no zero-point term. A top is a path's highest saddle, and its barrier counts from the lowest minimum found before it, inside the film. A lowest value is among the few bonds that DFT repeated, and a typical one is a mean over about three near the potential's median. Energies over the free gas include the strain of making room in a cell of fixed volume, which a surface would spare, and which can outweigh the bonds' own energies in a dense film or for a large molecule. At a metal, Y usually ends among several cations, of which M is only one and needn't be the nearest, so a film's different bonds can give much the same products. In a silicate X may have no second Si, so that the reaction there cuts no bridge between two Si. These reactions missed our thin check against measurements: the lowest energies of reaction were about 1.1 eV (530%) too low, the measured ones lay between our lowest and typical ones, and one of three orders was wrong. In small molecules all four functionals put such tops about 0.2 eV (15%) under CCSD(T)'s, so their agreement doesn't bound the error. A typical value is also unsure by about 0.2 eV (11 to 27%), from the choice of bonds. In films with a metal, a harder search moved values by up to 0.4 eV (about half their size), and a large molecule's typical ones by far more."], "members": [{"member": "Si–CH₃", "r²SCAN+rVV10": 1.23, "r²SCAN": 1.55, "rev-vdW-DF2": 1.28, "PBE0-D3(BJ)": 1.35}, {"member": "Si–O", "r²SCAN+rVV10": 0.25, "r²SCAN": 0.57, "rev-vdW-DF2": 0.28, "PBE0-D3(BJ)": 0.33}], "agreement": {"margin": 0.1, "all methods": {"on_each_member's_sign": {"agree": 2, "disagree": 0}, "on_each_pair's_order": {"agree": 1, "disagree": 0}}, "r²SCAN against r²SCAN+rVV10": {"on_each_member's_sign": {"agree": 2, "disagree": 0}, "on_each_pair's_order": {"agree": 1, "disagree": 0}, "mean_difference": 0.32, "mean_absolute_difference_as_percent_of_the_mean_size": 43.2, "mean_absolute_difference_in_changes_between_members_as_percent_of_their_mean_size": 0.0}, "rev-vdW-DF2 against r²SCAN+rVV10": {"on_each_member's_sign": {"agree": 2, "disagree": 0}, "on_each_pair's_order": {"agree": 1, "disagree": 0}, "mean_difference": 0.04, "mean_absolute_difference_as_percent_of_the_mean_size": 5.4, "mean_absolute_difference_in_changes_between_members_as_percent_of_their_mean_size": 2.0}, "PBE0-D3(BJ) against r²SCAN+rVV10": {"on_each_member's_sign": {"agree": 2, "disagree": 0}, "on_each_pair's_order": {"agree": 1, "disagree": 0}, "mean_difference": 0.1, "mean_absolute_difference_as_percent_of_the_mean_size": 13.5, "mean_absolute_difference_in_changes_between_members_as_percent_of_their_mean_size": 4.1}}}, {"quantity": "the barrier at the bond with the lowest top, in eV", "methods_and_checks": ["Plane-wave PAW DFT in VASP 6.6.1, at Γ, in periodic amorphous cells with no surface, which a learned potential quenched or annealed and DFT relaxed. The learned potential PET-MAD searched the bonds, and r²SCAN+rVV10 repeated a few. The other methods are single points at its structures. A molecule H–Y splits across a bond M–X, to give M–Y and X–H. It reacts, with no second one to help it, and energies have no zero-point term. A top is a path's highest saddle, and its barrier counts from the lowest minimum found before it, inside the film. A lowest value is among the few bonds that DFT repeated, and a typical one is a mean over about three near the potential's median. Energies over the free gas include the strain of making room in a cell of fixed volume, which a surface would spare, and which can outweigh the bonds' own energies in a dense film or for a large molecule. At a metal, Y usually ends among several cations, of which M is only one and needn't be the nearest, so a film's different bonds can give much the same products. In a silicate X may have no second Si, so that the reaction there cuts no bridge between two Si. These reactions missed our thin check against measurements: the lowest energies of reaction were about 1.1 eV (530%) too low, the measured ones lay between our lowest and typical ones, and one of three orders was wrong. In small molecules all four functionals put such tops about 0.2 eV (15%) under CCSD(T)'s, so their agreement doesn't bound the error. A typical value is also unsure by about 0.2 eV (11 to 27%), from the choice of bonds. In films with a metal, a harder search moved values by up to 0.4 eV (about half their size), and a large molecule's typical ones by far more."], "members": [{"member": "Si–CH₃", "r²SCAN+rVV10": 1.78, "r²SCAN": 1.79, "rev-vdW-DF2": 1.77, "PBE0-D3(BJ)": 1.84}, {"member": "Si–O", "r²SCAN+rVV10": 0.85, "r²SCAN": 0.9, "rev-vdW-DF2": 0.86, "PBE0-D3(BJ)": 0.91}], "agreement": {"margin": 0.1, "all methods": {"on_each_member's_sign": {"agree": 2, "disagree": 0}, "on_each_pair's_order": {"agree": 1, "disagree": 0}}, "r²SCAN against r²SCAN+rVV10": {"on_each_member's_sign": {"agree": 2, "disagree": 0}, "on_each_pair's_order": {"agree": 1, "disagree": 0}, "mean_difference": 0.03, "mean_absolute_difference_as_percent_of_the_mean_size": 2.3, "mean_absolute_difference_in_changes_between_members_as_percent_of_their_mean_size": 4.3}, "rev-vdW-DF2 against r²SCAN+rVV10": {"on_each_member's_sign": {"agree": 2, "disagree": 0}, "on_each_pair's_order": {"agree": 1, "disagree": 0}, "mean_difference": 0.0, "mean_absolute_difference_as_percent_of_the_mean_size": 0.8, "mean_absolute_difference_in_changes_between_members_as_percent_of_their_mean_size": 2.2}, "PBE0-D3(BJ) against r²SCAN+rVV10": {"on_each_member's_sign": {"agree": 2, "disagree": 0}, "on_each_pair's_order": {"agree": 1, "disagree": 0}, "mean_difference": 0.06, "mean_absolute_difference_as_percent_of_the_mean_size": 4.6, "mean_absolute_difference_in_changes_between_members_as_percent_of_their_mean_size": 0.0}}}, {"quantity": "the lowest energy of reaction, in eV", "methods_and_checks": ["Plane-wave PAW DFT in VASP 6.6.1, at Γ, in periodic amorphous cells with no surface, which a learned potential quenched or annealed and DFT relaxed. The learned potential PET-MAD searched the bonds, and r²SCAN+rVV10 repeated a few. The other methods are single points at its structures. A molecule H–Y splits across a bond M–X, to give M–Y and X–H. It reacts, with no second one to help it, and energies have no zero-point term. A top is a path's highest saddle, and its barrier counts from the lowest minimum found before it, inside the film. A lowest value is among the few bonds that DFT repeated, and a typical one is a mean over about three near the potential's median. Energies over the free gas include the strain of making room in a cell of fixed volume, which a surface would spare, and which can outweigh the bonds' own energies in a dense film or for a large molecule. At a metal, Y usually ends among several cations, of which M is only one and needn't be the nearest, so a film's different bonds can give much the same products. In a silicate X may have no second Si, so that the reaction there cuts no bridge between two Si. These reactions missed our thin check against measurements: the lowest energies of reaction were about 1.1 eV (530%) too low, the measured ones lay between our lowest and typical ones, and one of three orders was wrong. In small molecules all four functionals put such tops about 0.2 eV (15%) under CCSD(T)'s, so their agreement doesn't bound the error. A typical value is also unsure by about 0.2 eV (11 to 27%), from the choice of bonds. In films with a metal, a harder search moved values by up to 0.4 eV (about half their size), and a large molecule's typical ones by far more."], "members": [{"member": "Si–CH₃", "r²SCAN+rVV10": -1.41, "r²SCAN": -1.34, "rev-vdW-DF2": -1.3, "PBE0-D3(BJ)": -1.27}, {"member": "Si–O", "r²SCAN+rVV10": -0.8, "r²SCAN": -0.55, "rev-vdW-DF2": -0.77, "PBE0-D3(BJ)": -0.78}], "agreement": {"margin": 0.1, "all methods": {"on_each_member's_sign": {"agree": 2, "disagree": 0}, "on_each_pair's_order": {"agree": 1, "disagree": 0}}, "r²SCAN against r²SCAN+rVV10": {"on_each_member's_sign": {"agree": 2, "disagree": 0}, "on_each_pair's_order": {"agree": 1, "disagree": 0}, "mean_difference": 0.16, "mean_absolute_difference_as_percent_of_the_mean_size": 14.5, "mean_absolute_difference_in_changes_between_members_as_percent_of_their_mean_size": 29.5}, "rev-vdW-DF2 against r²SCAN+rVV10": {"on_each_member's_sign": {"agree": 2, "disagree": 0}, "on_each_pair's_order": {"agree": 1, "disagree": 0}, "mean_difference": 0.07, "mean_absolute_difference_as_percent_of_the_mean_size": 6.3, "mean_absolute_difference_in_changes_between_members_as_percent_of_their_mean_size": 13.1}, "PBE0-D3(BJ) against r²SCAN+rVV10": {"on_each_member's_sign": {"agree": 2, "disagree": 0}, "on_each_pair's_order": {"agree": 1, "disagree": 0}, "mean_difference": 0.08, "mean_absolute_difference_as_percent_of_the_mean_size": 7.2, "mean_absolute_difference_in_changes_between_members_as_percent_of_their_mean_size": 19.7}}}, {"quantity": "a typical top over the free gas, in eV", "methods_and_checks": ["Plane-wave PAW DFT in VASP 6.6.1, at Γ, in periodic amorphous cells with no surface, which a learned potential quenched or annealed and DFT relaxed. The learned potential PET-MAD searched the bonds, and r²SCAN+rVV10 repeated a few. The other methods are single points at its structures. A molecule H–Y splits across a bond M–X, to give M–Y and X–H. It reacts, with no second one to help it, and energies have no zero-point term. A top is a path's highest saddle, and its barrier counts from the lowest minimum found before it, inside the film. A lowest value is among the few bonds that DFT repeated, and a typical one is a mean over about three near the potential's median. Energies over the free gas include the strain of making room in a cell of fixed volume, which a surface would spare, and which can outweigh the bonds' own energies in a dense film or for a large molecule. At a metal, Y usually ends among several cations, of which M is only one and needn't be the nearest, so a film's different bonds can give much the same products. In a silicate X may have no second Si, so that the reaction there cuts no bridge between two Si. These reactions missed our thin check against measurements: the lowest energies of reaction were about 1.1 eV (530%) too low, the measured ones lay between our lowest and typical ones, and one of three orders was wrong. In small molecules all four functionals put such tops about 0.2 eV (15%) under CCSD(T)'s, so their agreement doesn't bound the error. A typical value is also unsure by about 0.2 eV (11 to 27%), from the choice of bonds. In films with a metal, a harder search moved values by up to 0.4 eV (about half their size), and a large molecule's typical ones by far more."], "members": [{"member": "Si–CH₃", "note": "It's over 3 bonds.", "r²SCAN+rVV10": 1.54, "r²SCAN": 1.87, "rev-vdW-DF2": 1.59, "PBE0-D3(BJ)": 1.7}, {"member": "Si–O", "note": "It's over 3 bonds.", "r²SCAN+rVV10": 1.44, "r²SCAN": 1.78, "rev-vdW-DF2": 1.39, "PBE0-D3(BJ)": 1.57}], "agreement": {"margin": 0.1, "all methods": {"on_each_member's_sign": {"agree": 2, "disagree": 0}, "on_each_pair's_order": {"agree": 0, "disagree": 0, "too_close_to_tell": 1}}, "r²SCAN against r²SCAN+rVV10": {"on_each_member's_sign": {"agree": 2, "disagree": 0}, "on_each_pair's_order": {"agree": 0, "disagree": 0, "too_close_to_tell": 1}, "mean_difference": 0.335, "mean_absolute_difference_as_percent_of_the_mean_size": 22.5, "mean_absolute_difference_in_changes_between_members_as_percent_of_their_mean_size": 10.0}, "rev-vdW-DF2 against r²SCAN+rVV10": {"on_each_member's_sign": {"agree": 2, "disagree": 0}, "on_each_pair's_order": {"agree": 0, "disagree": 0, "too_close_to_tell": 1}, "mean_difference": 0.0, "mean_absolute_difference_as_percent_of_the_mean_size": 3.4, "mean_absolute_difference_in_changes_between_members_as_percent_of_their_mean_size": 100.0}, "PBE0-D3(BJ) against r²SCAN+rVV10": {"on_each_member's_sign": {"agree": 2, "disagree": 0}, "on_each_pair's_order": {"agree": 0, "disagree": 0, "too_close_to_tell": 1}, "mean_difference": 0.145, "mean_absolute_difference_as_percent_of_the_mean_size": 9.7, "mean_absolute_difference_in_changes_between_members_as_percent_of_their_mean_size": 30.0}}}, {"quantity": "a typical barrier, in eV", "methods_and_checks": ["Plane-wave PAW DFT in VASP 6.6.1, at Γ, in periodic amorphous cells with no surface, which a learned potential quenched or annealed and DFT relaxed. The learned potential PET-MAD searched the bonds, and r²SCAN+rVV10 repeated a few. The other methods are single points at its structures. A molecule H–Y splits across a bond M–X, to give M–Y and X–H. It reacts, with no second one to help it, and energies have no zero-point term. A top is a path's highest saddle, and its barrier counts from the lowest minimum found before it, inside the film. A lowest value is among the few bonds that DFT repeated, and a typical one is a mean over about three near the potential's median. Energies over the free gas include the strain of making room in a cell of fixed volume, which a surface would spare, and which can outweigh the bonds' own energies in a dense film or for a large molecule. At a metal, Y usually ends among several cations, of which M is only one and needn't be the nearest, so a film's different bonds can give much the same products. In a silicate X may have no second Si, so that the reaction there cuts no bridge between two Si. These reactions missed our thin check against measurements: the lowest energies of reaction were about 1.1 eV (530%) too low, the measured ones lay between our lowest and typical ones, and one of three orders was wrong. In small molecules all four functionals put such tops about 0.2 eV (15%) under CCSD(T)'s, so their agreement doesn't bound the error. A typical value is also unsure by about 0.2 eV (11 to 27%), from the choice of bonds. In films with a metal, a harder search moved values by up to 0.4 eV (about half their size), and a large molecule's typical ones by far more."], "members": [{"member": "Si–CH₃", "note": "It's over 3 bonds.", "r²SCAN+rVV10": 1.92, "r²SCAN": 1.94, "rev-vdW-DF2": 1.88, "PBE0-D3(BJ)": 2.0}, {"member": "Si–O", "note": "It's over 3 bonds.", "r²SCAN+rVV10": 1.89, "r²SCAN": 1.91, "rev-vdW-DF2": 1.74, "PBE0-D3(BJ)": 1.93}], "agreement": {"margin": 0.1, "all methods": {"on_each_member's_sign": {"agree": 2, "disagree": 0}, "on_each_pair's_order": {"agree": 0, "disagree": 0, "too_close_to_tell": 1}}, "r²SCAN against r²SCAN+rVV10": {"on_each_member's_sign": {"agree": 2, "disagree": 0}, "on_each_pair's_order": {"agree": 0, "disagree": 0, "too_close_to_tell": 1}, "mean_difference": 0.02, "mean_absolute_difference_as_percent_of_the_mean_size": 1.0, "mean_absolute_difference_in_changes_between_members_as_percent_of_their_mean_size": null}, "rev-vdW-DF2 against r²SCAN+rVV10": {"on_each_member's_sign": {"agree": 2, "disagree": 0}, "on_each_pair's_order": {"agree": 0, "disagree": 0, "too_close_to_tell": 1}, "mean_difference": -0.095, "mean_absolute_difference_as_percent_of_the_mean_size": 5.0, "mean_absolute_difference_in_changes_between_members_as_percent_of_their_mean_size": null}, "PBE0-D3(BJ) against r²SCAN+rVV10": {"on_each_member's_sign": {"agree": 2, "disagree": 0}, "on_each_pair's_order": {"agree": 0, "disagree": 0, "too_close_to_tell": 1}, "mean_difference": 0.06, "mean_absolute_difference_as_percent_of_the_mean_size": 3.1, "mean_absolute_difference_in_changes_between_members_as_percent_of_their_mean_size": null}}}, {"quantity": "a typical energy of reaction, in eV", "methods_and_checks": ["Plane-wave PAW DFT in VASP 6.6.1, at Γ, in periodic amorphous cells with no surface, which a learned potential quenched or annealed and DFT relaxed. The learned potential PET-MAD searched the bonds, and r²SCAN+rVV10 repeated a few. The other methods are single points at its structures. A molecule H–Y splits across a bond M–X, to give M–Y and X–H. It reacts, with no second one to help it, and energies have no zero-point term. A top is a path's highest saddle, and its barrier counts from the lowest minimum found before it, inside the film. A lowest value is among the few bonds that DFT repeated, and a typical one is a mean over about three near the potential's median. Energies over the free gas include the strain of making room in a cell of fixed volume, which a surface would spare, and which can outweigh the bonds' own energies in a dense film or for a large molecule. At a metal, Y usually ends among several cations, of which M is only one and needn't be the nearest, so a film's different bonds can give much the same products. In a silicate X may have no second Si, so that the reaction there cuts no bridge between two Si. These reactions missed our thin check against measurements: the lowest energies of reaction were about 1.1 eV (530%) too low, the measured ones lay between our lowest and typical ones, and one of three orders was wrong. In small molecules all four functionals put such tops about 0.2 eV (15%) under CCSD(T)'s, so their agreement doesn't bound the error. A typical value is also unsure by about 0.2 eV (11 to 27%), from the choice of bonds. In films with a metal, a harder search moved values by up to 0.4 eV (about half their size), and a large molecule's typical ones by far more."], "members": [{"member": "Si–CH₃", "note": "It's over 3 bonds.", "r²SCAN+rVV10": -1.27, "r²SCAN": -1.2, "rev-vdW-DF2": -1.16, "PBE0-D3(BJ)": -1.15}, {"member": "Si–O", "note": "It's over 3 bonds.", "r²SCAN+rVV10": 0.35, "r²SCAN": 0.7, "rev-vdW-DF2": 0.37, "PBE0-D3(BJ)": 0.45}], "agreement": {"margin": 0.1, "all methods": {"on_each_member's_sign": {"agree": 2, "disagree": 0}, "on_each_pair's_order": {"agree": 1, "disagree": 0}}, "r²SCAN against r²SCAN+rVV10": {"on_each_member's_sign": {"agree": 2, "disagree": 0}, "on_each_pair's_order": {"agree": 1, "disagree": 0}, "mean_difference": 0.21, "mean_absolute_difference_as_percent_of_the_mean_size": 25.9, "mean_absolute_difference_in_changes_between_members_as_percent_of_their_mean_size": 17.3}, "rev-vdW-DF2 against r²SCAN+rVV10": {"on_each_member's_sign": {"agree": 2, "disagree": 0}, "on_each_pair's_order": {"agree": 1, "disagree": 0}, "mean_difference": 0.065, "mean_absolute_difference_as_percent_of_the_mean_size": 8.0, "mean_absolute_difference_in_changes_between_members_as_percent_of_their_mean_size": 5.6}, "PBE0-D3(BJ) against r²SCAN+rVV10": {"on_each_member's_sign": {"agree": 2, "disagree": 0}, "on_each_pair's_order": {"agree": 1, "disagree": 0}, "mean_difference": 0.11, "mean_absolute_difference_as_percent_of_the_mean_size": 13.6, "mean_absolute_difference_in_changes_between_members_as_percent_of_their_mean_size": 1.2}}}]}